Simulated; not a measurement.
{"formula": "CaYSi4", "space_group": "Immm", "property": "electric field gradients and quadrupole couplings", "method": {"name": "r²SCAN", "program": "dft", "known_error": "In our tests on 74 crystals, 83 quadrupole couplings of various elements lay typically 10% from the measured ones, and within 25% four times in five, though small ones can be far off."}, "notes": ["The gradients are for atoms at rest. Vzz is the tensor's principal value of largest size. A coupling is the size of eQVzz/h, for the isotope's tabulated quadrupole moment Q (Stone, IAEA, INDC(NDS)-0833, 2021)."], "caution": "Some of these results are doubtful; see the notes after them.", "structure": {"cell": {"a": 3.882, "b": 7.379, "c": 8.29}, "sites": [["Ca", "2a", 0, 0, 0], ["Y", "2c", 0.5, 0.5, 0], ["Si", "8l", 0, 0.3383, 0.2491]], "relaxed_in": "r²SCAN", "starting_structure": "a calculated one from the Alexandria database"}, "values": {"sites": {"Ca": {"Vzz_1e21_V_per_m2": 0.87, "asymmetry": 0.59, "Vzz_axis": "along b", "isotope": "43Ca", "quadrupole_coupling_size_MHz": 0.862, "highest_NQR_line_MHz": 0.178}, "Y": {"Vzz_1e21_V_per_m2": 3.26, "asymmetry": 0.71}, "Si": {"Vzz_1e21_V_per_m2": 2.08, "asymmetry": 0.8}}}, "ground_state": {"method": "r²SCAN", "program": "dft", "energy_above_hull_meV_per_atom": 91, "magnetic_order": "none"}, "notes_on_the_results": {"notes": ["At Y and Si, a coarser mesh of k-points may change the gradient by up to a quarter, or by 0.04 × 10²¹ V/m² where it is small.", "The remaining notes are on the crystal's structure and ground state.", "Another structure of this formula, one built by analogy with a form of CaLaSi₄, in space group I-4m2, lies 47 meV per atom below the crystal."]}, "run_times": {"this_property": ["r²SCAN single point with electric field gradients (6 atoms, 3,993 k-points): 11 s on 16 vCPUs (Intel Xeon).", "r²SCAN single point with electric field gradients (6 atoms, 1,600 k-points): 23 s on 4 vCPUs (Intel Xeon).", "Together these used 4.5 vCPU-minutes."]}}